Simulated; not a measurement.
{"formula": "Ba2La2CoTe2O12", "space_group": "R-3", "property": "magnetic ordering temperature, exchange couplings and magnons", "method": {"name": "r²SCAN+U (U = 2.3 eV on Co) fit to collinear orders' energies, with a classical Monte Carlo", "program": "The DFT code and UppASD 6.0.2", "known_error": "On oxides and fluorides with a U it was mostly too low, and came within a quarter of the measured ordering temperature for 7 of 9 in our first test but only 1 of 11 in a second, where it gave 0.1 to 2 times the measured one, and it was far too high for a ferromagnetic iodide."}, "notes": ["These values belong to the calculated collinear order, which may well not be the real one, and another order would have others.", "The couplings are from the energies of collinear orders, with the relaxed crystal held. 6 runs were made, in cells of up to 38 atoms. The k-meshes have 16 points.", "The model leaves out anisotropy, which can hold a collinear order against a small gain.", "The Curie–Weiss temperature is much rougher than an ordering temperature, and can have the wrong sign where couplings compete.", "A coupling's neighbours are the number of such pairs that an atom of its first site has, on average.", "With the same couplings, quantum spins S would have mean-field and Curie–Weiss temperatures (S + 1)/S times as large as these classical ones.", "With a U the couplings and magnons may still be too strong. Classical spins order too low, which can hide that in the temperature.", "The values leave out spin–orbit coupling.", "The remaining notes are on the crystal's structure and ground state.", "In our tests on oxides, the gap in r²SCAN with a U missed measured ones by 0.5 eV on average, and was about as often too wide as too narrow.", "r²SCAN+U can choose the wrong magnetic order, or give one to a crystal that really has none."], "caution": "Some of these results are doubtful; see the notes after them.", "values": {"neel_temperature_K": null, "mean_field_temperature_K": null, "curie_weiss_temperature_K": -33, "model_keeps_the_order": false, "magnon_bandwidth_meV": null, "mean_spins_with_what_they_induce_μB": {"Co": 3.0}, "chief_couplings": [{"pair": "Co–Co", "distance_Å": 5.72, "neighbours": 6, "spins": "67% opposed", "J_meV": -1.41}, {"pair": "Co–Co", "distance_Å": 9.81, "neighbours": 6, "spins": "33% opposed", "J_meV": 0.0}]}, "structure": {"cell": {"a": 5.721, "c": 27.725}, "sites": [["Ba", "6c", 0, 0, 0.1367], ["La", "6c", 0, 0, 0.2894], ["Co", "3a", 0, 0, 0], ["Te", "6c", 0, 0, 0.4147], ["O", "18f", -0.0042, 0.4576, 0.8846], ["O", "18f", 0.0289, 0.5768, 0.2958]], "relaxed_in": "r²SCAN+U (U = 2.3 eV on Co)", "starting_structure": "a calculated one from the Open Quantum Materials Database"}, "ground_state": {"method": "r²SCAN+U", "program": "dft", "energy_above_hull_meV_per_atom": 0, "magnetic_order": "antiferromagnetic"}, "notes_on_the_results": {"notes": ["They are fitted to E = −Σ J e·e over pairs of unit vectors, so a positive J favours parallel spins. There are 2 couplings, out to 9.8 Å, which take in those of longer bonds. The fit misses the energies by 0.00 meV per spin, where those energies span 5.6 meV per spin.", "All of one atom's couplings add up to: Co +2.81 meV. In such a sum each counts as positive where it favours this order. In the model, parallel spins lie 5.6 meV per spin above this order, with the structure held.", "Cooled in UppASD, the model ends in a spiral or canted state, 0.70 meV per spin below this order. That gain is 33.3% of the cooled state's energy. In that state the Co–Co pairs at 5.72 Å that are parallel in this order have a mean cosine of −0.50, and the Co–Co pairs at 5.72 Å that are opposed in this order have a mean cosine of −0.50.", "In a classical Monte Carlo (UppASD) the cooled state orders at 5.0 K, against 16 K in mean field. Since that state isn't the collinear order that was calculated, neither of its temperatures is given as a value. Its layers or chains are hardly coupled, or their couplings cancel, and a lone layer or chain of such spins never quite orders. So the Monte Carlo's figure is only an estimate: the temperature at which the order spreads across the finite sample that was simulated, or across one of its layers. Whether and where the real crystal orders would depend on its anisotropy and on quantum fluctuations, which are left out."]}, "run_times": {"this_property": ["r²SCAN+U single point, 6 runs (38 atoms, 16 k-points, spin-polarised): 27 to 47 s each on 16 vCPUs (AMD EPYC), summing to 3.6 min.", "UppASD, classical Heisenberg Monte Carlo temperature scan with the model's ground state (2 spins and 12 couplings per cell, supercells of some thousands of spins): 50 s on 16 vCPUs (Intel Xeon).", "Together these used 71 vCPU-minutes."]}}